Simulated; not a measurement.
{"formula": "YMg2Pd9", "space_group": "R-3m", "property": "Bader charges", "method": {"name": "r²SCAN, with Bader's analysis of the density", "program": "our DFT code", "known_error": "In our tests on over 100 crystals, our DFT code's and VASP's mean charges of an element differed by 0.01 e in the median, and by about 0.3 e at most, in perchlorates, where our DFT code's match a calculation with all the electrons."}, "notes": ["Sites are numbered by element in the order of the structure's list, and are given only where an element's atoms differ by 0.05 e or more.", "A Bader charge is not an oxidation state: in a salt it's usually smaller, and in an alloy it also counts how the atoms share the space.", "Our own script averages the atoms' charges, and gives any maximum of the density on a bond between two like atoms of a non-metal or metalloid to those atoms.", "Electrons between the atoms, as in an electride, count as an atom's unless the density has a maximum there."], "caution": "The crystal's structure or ground state is in some doubt; see the notes after the results.", "structure": {"cell": {"a": 5.223, "c": 26.269}, "sites": [["Y", "3a", 0, 0, 0], ["Mg", "6c", 0, 0, 0.1441], ["Pd", "3b", 0, 0, 0.5], ["Pd", "6c", 0, 0, 0.3335], ["Pd", "18h", 0.1649, 0.8351, 0.247]], "relaxed_in": "r²SCAN", "starting_structure": "a guess, made by putting other elements into a known structure and scaling its cell"}, "values": {"mean_charges_e": {"Y": 1.88, "Mg": 1.61, "Pd": -0.57}, "charges_of_unlike_sites_e": {"Pd1": -0.72, "Pd2": -0.47, "Pd3": -0.57}, "mean_basin_volumes_Å3": {"Y": 15.7, "Mg": 6.7, "Pd": 19.8}}, "ground_state": {"method": "r²SCAN", "program": "our DFT code", "energy_above_hull_meV_per_atom": 141, "magnetic_order": "none"}, "notes_on_the_results": {"notes": ["The remaining notes are on the crystal's structure and ground state.", "Another structure of this formula, one from Alexandria in space group P4/mmm, lies 123 meV per atom below the crystal."]}, "run_times": {"this_property": ["Our DFT code, r²SCAN single point with Bader charges (12 atoms, 500 k-points): 36 s on 4 vCPUs (Intel Xeon)."]}}